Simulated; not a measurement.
{"formula": "Zr6MnSn2", "space_group": "P-62m", "property": "magnetic ground state among collinear orders", "method": {"name": "r²SCAN", "program": "dft", "known_error": "On metals of V to Ni other than oxides and halides in our tests, it told rightly whether a magnet has a net moment or is an antiferromagnet in 82 of 96, made strong magnets' net moments 14% too large on average, and gave moments to 13 of 22 that have no magnetic order. Its competing phases and elements may have used any of our builds. Put on one zero, their energies agreed within 0.13 meV per atom in nine of ten, but about one magnetic run in fifty ended in another state."}, "notes": ["The moments are spins alone, and a site's is that within a sphere whose radius is about 0.4 of its atom's shortest bond.", "A label such as Zr1 counts that element's sites, in the structure's order.", "The values with spin–orbit coupling rest on a further run, with no atom moved and the spins started along c. All the others leave it out.", "The polarisation is averaged over about 0.1 eV.", "Moments that are too large can reverse the polarisation's sign, as they do in iron.", "In our tests r²SCAN made most magnetic metals' net moments too large, a few by over half. A weak moment can be several times too large, and even a large one may not be real."], "caution": "Some of these results are doubtful; see the notes after them.", "structure": {"cell": {"a": 7.807, "c": 3.762}, "sites": [["Zr", "3f", 0.3971, 0, 0], ["Zr", "3g", 0.7569, 0, 0.5], ["Mn", "1a", 0, 0, 0], ["Sn", "2d", "1/3", "2/3", 0.5]], "relaxed_in": "r²SCAN", "starting_structure": "a calculated one from the Open Quantum Materials Database"}, "values": {"magnetic_order": "ferromagnetic", "kind_of_order_is_decided_in_this_method": true, "net_moment_μB_per_formula_unit": 2.72, "magnetisation_T": 0.16, "site_moments_μB": {"Zr1": 0.03, "Zr2": -0.07, "Mn": 2.91}, "spin_polarisation_at_fermi_level_percent": 36, "with_spin_orbit": {"sizes_of_spin_moments_μB": {"Mn": 2.92}, "net_spin_moment_μB_per_formula_unit": 2.71}, "without_it_on_the_same_k_points": {"sizes_of_spin_moments_μB": {"Mn": 2.92}, "net_spin_moment_μB_per_formula_unit": 2.72}, "list_of_orders": [{"order": "parallel spins", "energy_meV_per_magnetic_atom": 0}, {"order": "spins opposed in none of the Mn–Mn pairs at 3.76 Å and 1/3 at 7.81 Å", "energy_meV_per_magnetic_atom": 6.4}, {"order": "spins opposed in none of the Mn–Mn pairs at 3.76 Å and 2/3 at 7.81 Å", "energy_meV_per_magnetic_atom": 15.2}, {"order": "spins opposed in all of the Mn–Mn pairs at 3.76 Å and 2/3 at 7.81 Å", "energy_meV_per_magnetic_atom": 117}]}, "ground_state": {"method": "r²SCAN", "program": "dft", "energy_above_hull_meV_per_atom": 22}, "notes_on_the_results": {"notes": ["By their coarse meshes of k-points, the list's energies can be several meV off.", "This is the lowest state found from ten collinear starts. The list's distances and energies, per Mn, are from rougher runs with fewer k-points, on the structure relaxed from parallel spins. With the two compared states relaxed and with the full k-points, the best other state of short period (spins opposed in none of the pairs at 3.76 Å and 2/3 at 7.81 Å) lies 10.5 meV per Mn higher. An order that turns over less often, as with two layers up and two down, or unevenly, as with one spin in four, lies closer to parallel spins, at +5.3 meV per Mn with the full k-points, but isn't counted as the best other state. The list leaves out further states, from +136 up."]}}